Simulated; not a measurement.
{"series": "Single impacts of Cl at 25 eV on a free monolayer of h-BN, along the normal", "what_changes": "the aim", "about": "These values are gathered from the members' own records, and the series may have further members that aren't given here. A pair of members is compared in the methods that have both. The methods disagree on it if two put it in opposite orders, each by more than any stated margin, and it's otherwise too close to tell if one is within that margin. Signs are counted likewise. A percentage is null where the mean size is within the margin. Agreement between methods doesn't show that they're right.", "quantities": [{"quantity": "the share of its energy that the projectile takes away, in %", "methods_and_checks": ["Each value is from one trajectory of a neutral atom into a slab at rest, by Born–Oppenheimer dynamics in VASP in the functional that is named. It hasn't been checked against measurements. The periodic cells are small, which can change what leaves and the damage. Such cells were tested against much larger ones with Ar, on a learned potential. Where either cell lost an atom off its top, both lost as many in about 70%. The counts of broken bonds differed by 28% of their mean. Bonds are judged by distance."], "members": [{"member": "a point 0.1 Å from the highest B atom", "note": "In r²SCAN: The Cl stays, and once relaxed lies 2.8 Å above the host's top, 2.57 Å from the nearest N. Nothing leaves within 701 fs. Once relaxed, the slab's remaining atoms are within 0.1 Å of their places, and no bond between them is broken or new. Its own record lists a doubt.", "r²SCAN": 0.0, "PBEsol": 0.8, "RPBE": 0.0}, {"member": "point 1 of an evenly scattered sequence", "note": "In r²SCAN: The Cl is reflected, but lacks 0.14 eV along the normal to get away, and so would fall back, which wasn't followed. Nothing else leaves within 375 fs. No bond is left broken or new. Its own record lists a doubt.", "r²SCAN": 0.0}]}, {"quantity": "the projectile's greatest depth beneath the host's highest atom, in Å", "methods_and_checks": ["Each value is from one trajectory of a neutral atom into a slab at rest, by Born–Oppenheimer dynamics in VASP in the functional that is named. It hasn't been checked against measurements."], "members": [{"member": "a point 0.1 Å from the highest B atom", "note": "Its own record lists a doubt.", "r²SCAN": -0.68, "PBEsol": -0.34, "RPBE": -0.81}, {"member": "point 1 of an evenly scattered sequence", "note": "Its own record lists a doubt.", "r²SCAN": -0.18}]}, {"quantity": "the greatest kinetic energy of any of the slab's atoms, in eV", "methods_and_checks": ["Each value is from one trajectory of a neutral atom into a slab at rest, by Born–Oppenheimer dynamics in VASP in the functional that is named. It hasn't been checked against measurements."], "members": [{"member": "a point 0.1 Å from the highest B atom", "note": "Its own record lists a doubt.", "r²SCAN": 9.8, "PBEsol": 11.04, "RPBE": 10.13}, {"member": "point 1 of an evenly scattered sequence", "note": "Its own record lists a doubt.", "r²SCAN": 8.45}]}, {"quantity": "the potential energy at the step with the greatest force on the projectile, in eV", "methods_and_checks": ["Single points in VASP on structures from one r²SCAN trajectory for each member, counted from the slab at rest and the projectile far away. All the methods share those structures, and what an impact leaves is partly chance, so their agreement doesn't make a jump between members a trend. No such energy has been checked against a measurement."], "members": [{"member": "a point 0.1 Å from the highest B atom", "note": "Its own record lists a doubt.", "r²SCAN": 11.71, "r²SCAN+rVV10": 11.56, "PBEsol": 10.76, "RPBE": 12.04}, {"member": "point 1 of an evenly scattered sequence", "note": "Its own record lists a doubt.", "r²SCAN": 11.79, "r²SCAN+rVV10": 11.64, "PBEsol": 10.91, "RPBE": 12.23}], "agreement": {"margin": 0.2, "all methods": {"on_each_member's_sign": {"agree": 2, "disagree": 0}, "on_each_pair's_order": {"agree": 0, "disagree": 0, "too_close_to_tell": 1}}, "r²SCAN+rVV10 against r²SCAN": {"on_each_member's_sign": {"agree": 2, "disagree": 0}, "on_each_pair's_order": {"agree": 0, "disagree": 0, "too_close_to_tell": 1}, "mean_difference": -0.15, "mean_absolute_difference_as_percent_of_the_mean_size": 1.3, "mean_absolute_difference_in_changes_between_members_as_percent_of_their_mean_size": null}, "PBEsol against r²SCAN": {"on_each_member's_sign": {"agree": 2, "disagree": 0}, "on_each_pair's_order": {"agree": 0, "disagree": 0, "too_close_to_tell": 1}, "mean_difference": -0.915, "mean_absolute_difference_as_percent_of_the_mean_size": 7.8, "mean_absolute_difference_in_changes_between_members_as_percent_of_their_mean_size": null}, "RPBE against r²SCAN": {"on_each_member's_sign": {"agree": 2, "disagree": 0}, "on_each_pair's_order": {"agree": 0, "disagree": 0, "too_close_to_tell": 1}, "mean_difference": 0.385, "mean_absolute_difference_as_percent_of_the_mean_size": 3.3, "mean_absolute_difference_in_changes_between_members_as_percent_of_their_mean_size": null}}}]}